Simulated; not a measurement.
{"formula": "Re2O7", "space_group": "P2_12_12_1", "property": "relaxed structure and ground state", "method": {"name": "r²SCAN+D4", "program": "dft", "in_general": "The crystal is relaxed with density functional theory in a plane-wave PAW code, using r²SCAN+D4, with spin. That is r²SCAN, a meta-GGA functional, with the D4 correction for dispersion forces. DFT starts from a learned potential's guess (PET-MAD or PET-OMat) where that lies near the starting structure, and from the starting structure too where the guess goes far. A few collinear magnetic orders are tried wherever a moment survives, and the relaxation keeps the starting symmetry unless such an order lowers it. All this is at 0 K, for perfectly ordered crystals, without zero-point energy, spin–orbit coupling or a Hubbard U. D4 adds an attraction between pairs of atoms, whose strength goes by their elements, their numbers of neighbours and their estimated charges, and a term for triples. For many elements the pairs' strength can change abruptly with the number of neighbours, which put steps of up to 40 meV per atom in the energies of their measured crystals as we scaled the cells. Such steps turned up with Be, Na, Mg, K, Ca, Cr, Mn, Fe, Co, Ni, Rb, Sr, Tc, Ru, Pd, In, Sn, Cs, Ba, Eu, Re, Os, Tl and Pb, though seldom with some of them. Smaller ones, of up to about 7 meV per atom, also turned up with some of the other elements, most often Mo and W."}, "notes": ["The dispersion term of r²SCAN+D4 can change abruptly with an atom's number of neighbours. As we scaled measured crystals' cells, this put steps of up to 10 meV per atom in the energies of some with Re. We didn't check this crystal or its elements' references for such a step. One could make its cell and energy wrong."], "values": {"volume_Å3_per_atom": 14.17, "density_g_per_cm3": 6.31, "formation_energy_eV_per_atom": -1.661, "band_gap_eV": 3.22, "least_direct_gap_eV": 3.24, "magnetic_order": "none"}, "structure": {"cell": {"a": 5.429, "b": 12.428, "c": 15.127}, "sites": [["Re", "4a", 0.0703, 0.2335, 0.1354], ["Re", "4a", 0.0716, 0.4777, 0.8711], ["Re", "4a", 0.1702, 0.027, 0.8575], ["Re", "4a", 0.1826, 0.7782, 0.1355], ["O", "4a", 0.0111, 0.2568, 0.2725], ["O", "4a", 0.0172, 0.5053, 0.7364], ["O", "4a", 0.0207, 0.213, 0.0265], ["O", "4a", 0.0125, 0.4465, 0.9779], ["O", "4a", 0.049, 0.7341, 0.0412], ["O", "4a", 0.0296, 0.9876, 0.952], ["O", "4a", 0.0574, 0.2936, 0.6531], ["O", "4a", 0.0716, 0.0471, 0.344], ["O", "4a", 0.226, 0.0847, 0.6282], ["O", "4a", 0.2326, 0.8368, 0.3611], ["O", "4a", 0.2363, 0.4152, 0.3793], ["O", "4a", 0.2256, 0.6259, 0.3396], ["O", "4a", 0.2273, 0.8722, 0.6617], ["O", "4a", 0.2605, 0.3418, 0.1356]], "relaxed_in": "r²SCAN+D4", "starting_structure": "a measured one from the Crystallography Open Database", "before_relaxation": {"space_group": "P2_12_12_1", "cell": {"a": 5.448, "b": 12.508, "c": 15.196}, "sites": [["Re", "4a", 0.0629, 0.2326, 0.1363], ["Re", "4a", 0.0656, 0.4749, 0.8697], ["Re", "4a", 0.1745, 0.0262, 0.8573], ["Re", "4a", 0.192, 0.7803, 0.1365], ["O", "4a", 0.011, 0.2522, 0.2725], ["O", "4a", 0.013, 0.5006, 0.7349], ["O", "4a", 0.017, 0.2157, 0.0273], ["O", "4a", 0.019, 0.4482, 0.9747], ["O", "4a", 0.033, 0.7372, 0.0437], ["O", "4a", 0.037, 0.9853, 0.9504], ["O", "4a", 0.042, 0.2904, 0.65], ["O", "4a", 0.079, 0.052, 0.3421], ["O", "4a", 0.217, 0.0837, 0.6313], ["O", "4a", 0.231, 0.8386, 0.3622], ["O", "4a", 0.234, 0.4191, 0.3822], ["O", "4a", 0.238, 0.6261, 0.3375], ["O", "4a", 0.245, 0.8753, 0.6628], ["O", "4a", 0.25, 0.3394, 0.1359]]}}, "measured": ["Measured at an unlisted temperature: a = 5.448 Å, b = 12.508 Å and c = 15.196 Å (Krebs et al., Inorganic Chemistry 8, 436, 1969; COD 4343785). The relaxed volume is 1.4% smaller. In the measured cell, the relaxed fractional coordinates put every atom within 0.11 Å of its measured place."], "notes_on_the_results": {"notes": ["Relaxed Re₂O₇: space group P2_12_12_1, 72 atoms in the primitive cell, 14.17 Å³ per atom, 6.31 g/cm³", "Neighbours: Re1 and Re2 have 6 O (3 at 1.69 to 1.76 and 3 at 2.09 to 2.14 Å) [ReO₆ octahedron, uneven bonds, angles 77 to 103°]. Re3 and Re4 have 4 O at 1.69 to 1.78 Å [ReO₄ tetrahedron, angles 106 to 113°]. O1, O2, O9, O10, O12 and O13 have 2 Re (1 at 1.76 to 1.78 and 1 at 2.09 to 2.14 Å) (145 to 153° apart). O3, O4, O5, O6, O7, O8, O11 and O14 have 1 Re at 1.69 to 1.70 Å. The shortest Re–Re distance is 3.69 Å.", "The strongest bonds, judged by their lengths, form layers, and the shortest contact between those is O–O at 2.90 Å.", "Formation energy: −1.661 eV per atom, from hcp Re (space group P6_3/mmc) and O₂ molecules.", "Magnetism: no moments survive from a start with parallel spins.", "Band gap (r²SCAN+D4): 3.22 eV, indirect, from Γ to the zone-boundary point k = (0, 0.5, 0). At their nearest, the two edges' k-points lie 0.25 Å⁻¹ apart. The least direct gap is 3.24 eV, at Γ. Here k is in the reciprocal axes of the conventional cell."]}, "run_times": {"this_calculation": ["The learned potential PET-MAD, first guess at the structure, which DFT may not use (72 atoms): 17 s on 4 vCPUs (Intel Xeon).", "r²SCAN+D4 single point (72 atoms, 12 k-points, spin-polarised): 42 s on 16 vCPUs (AMD EPYC).", "r²SCAN+D4 relaxation, 2 runs (72 atoms): 77 s (40 k-points, 2 steps) and 2.4 min (12 k-points, 9 steps) on 16 vCPUs.", "r²SCAN+D4 single point with band energies, 2 runs (72 atoms, 12 k-points): 43 s (bands at 15 k-points) and 56 s (bands at 39 k-points) on 16 vCPUs (AMD EPYC).", "Together these used 98 vCPU-minutes."]}}